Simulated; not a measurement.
{"series": "Loss of I from TiIₙCp₄₋ₙ as a radical, in the gas", "what_changes": "the number of I ligands, n", "about": "These values are gathered from the members' own records, and the series may have further members that aren't given here. A pair of members is compared in the methods that have both. The methods disagree on it if two put it in opposite orders, each by more than any stated margin, and it's otherwise too close to tell if one is within that margin. Signs are counted likewise. A percentage is null where the mean size is within the margin. Agreement between methods doesn't show that they're right.", "quantities": [{"quantity": "the reaction's enthalpy at 298 K, in kJ/mol", "methods_and_checks": ["Single points, in Gaussian bases, on PBE0-D3(BJ) structures, with shared vibrational and spin–orbit terms. CCSD(T) is in a triple-zeta basis, with MP2's correction to quadruple zeta. A member may never have been made. The check that follows covers only the members that are marked as within it. On 30 measured transition metals' bond enthalpies (nearly all to F, Cl or methyl, and none of them to Zr or Hf), ωB97M-V is off by a mean of 18 kJ/mol (4.8%), and passes the marks that were set beforehand."], "members": [{"member": "TiCp2I2", "note": "It's within the check. ωB97M-V's reaction energy is 56 kJ/mol below CCSD(T)'s 232 (both electronic), so the main value is unsure.", "ωB97M-V": 141.5, "PBE0-D3(BJ)": 170.1, "r²SCAN-D4": 183.5, "ωB97M(2)": 202.8, "CCSD(T)": 197.4}, {"member": "TiCpI3", "note": "It's within the check. ωB97M-V's reaction energy is 55 kJ/mol below CCSD(T)'s 261 (both electronic), so the main value is unsure.", "ωB97M-V": 173.4, "PBE0-D3(BJ)": 208.0, "r²SCAN-D4": 229.1, "ωB97M(2)": 237.2, "CCSD(T)": 228.0}, {"member": "TiI4", "note": "It's within the check. ωB97M-V's reaction energy is 59 kJ/mol below CCSD(T)'s 280 (both electronic), so the main value is unsure.", "ωB97M-V": 189.7, "PBE0-D3(BJ)": 229.2, "r²SCAN-D4": 257.4, "ωB97M(2)": 263.1, "CCSD(T)": 249.1}], "agreement": {"margin": 4.0, "all methods": {"on_each_member's_sign": {"agree": 3, "disagree": 0}, "on_each_pair's_order": {"agree": 3, "disagree": 0}}, "PBE0-D3(BJ) against ωB97M-V": {"on_each_member's_sign": {"agree": 3, "disagree": 0}, "on_each_pair's_order": {"agree": 3, "disagree": 0}, "mean_difference": 34.2, "mean_absolute_difference_as_percent_of_the_mean_size": 20.4, "mean_absolute_difference_in_changes_between_members_as_percent_of_their_mean_size": 22.6}, "r²SCAN-D4 against ωB97M-V": {"on_each_member's_sign": {"agree": 3, "disagree": 0}, "on_each_pair's_order": {"agree": 3, "disagree": 0}, "mean_difference": 55.1, "mean_absolute_difference_as_percent_of_the_mean_size": 32.8, "mean_absolute_difference_in_changes_between_members_as_percent_of_their_mean_size": 53.3}, "ωB97M(2) against ωB97M-V": {"on_each_member's_sign": {"agree": 3, "disagree": 0}, "on_each_pair's_order": {"agree": 3, "disagree": 0}, "mean_difference": 66.2, "mean_absolute_difference_as_percent_of_the_mean_size": 39.3, "mean_absolute_difference_in_changes_between_members_as_percent_of_their_mean_size": 25.1}, "CCSD(T) against ωB97M-V": {"on_each_member's_sign": {"agree": 3, "disagree": 0}, "on_each_pair's_order": {"agree": 3, "disagree": 0}, "mean_difference": 56.6, "mean_absolute_difference_as_percent_of_the_mean_size": 33.7, "mean_absolute_difference_in_changes_between_members_as_percent_of_their_mean_size": 10.0}}}, {"quantity": "the length of the bond that breaks, in Å", "methods_and_checks": ["Relaxed in PBE0-D3(BJ), in the DFT code. On 33 measured gas-phase bond lengths, PBE0-D3(BJ) is off by a mean of 0.009 Å (0.5%), and passes the marks that were set beforehand."], "members": [{"member": "TiCp2I2", "PBE0-D3(BJ)": 2.738}, {"member": "TiCpI3", "PBE0-D3(BJ)": 2.591}, {"member": "TiI4", "PBE0-D3(BJ)": 2.528}]}]}